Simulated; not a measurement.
{"reaction": "Ga(acac)3 + H2O → Ga(OH)(acac)2 + Hacac", "what": "Exchange of acac in tris(acetylacetonato)gallium with H2O, in the gas", "ligands": {"acac": "acetylacetonato", "OH": "hydroxo"}, "about": "Each species is calculated as one uncharged molecule in vacuum, in its lowest form found, whatever its form in a real solid, liquid or vapour. Molecules are chosen to fill series, and some have never been made.", "series": ["Exchange of acac in M(acac)3 with H2O, in the gas", "Exchange of X in GaX3 with H2O, in the gas", "Exchange of acac in Ga(acac)3 with a co-reactant, in the gas"], "method": {"program": "The DFT code, in Gaussian basis sets, with all electrons and scalar relativity (X2C).", "structures": "Shapes, conformers and spins were searched with the learned potential OrbMol-v2. The lowest few of each spin were then relaxed in PBE0-D3(BJ), which also gave the harmonic vibrations. That used x2c-TZVPPall on C and H, and the energies' basis on other atoms.", "energies": "Single points on those structures, each with a search for lower electronic states, in x2c-TZVPPall (quadruple zeta from K on) with added diffuse functions, and with no counterpoise correction. Open shells are unrestricted, and so is a singlet where that lowers it. Each species has the spin that is lowest in ωB97M-V, which is the main method. ωB97M(2) is a double hybrid.", "thermal_terms": "An ideal gas at 1 bar, of rigid rotors with PBE0-D3(BJ)'s unscaled harmonic vibrations. The entropy of modes under about 100 cm⁻¹ is damped by Grimme's formula. Only one conformer counts, so entropies and free energies of floppy molecules are rough. All the methods share these terms, and the spin–orbit shift.", "charges_and_bond_orders": "Intrinsic charges and spin populations come from the DFT code's own form of intrinsic atomic orbitals, and bond orders are Wiberg–Mayer indices in similar orbitals.", "spin_orbit_coupling": "Only degenerate radicals' first-order lowering is counted, from their PBE0 orbitals, or for a free atom from the DFT code's built-in PBE atom."}, "check_against_measurements": "This reaction counts as unchecked, as the check had too few cases like it. On 30 measured exchange enthalpies (nearly all the mean, per ligand, of replacing all of a centre's halides, methyls or hydrides with HF or water), ωB97M-V is off by a mean of 5 kJ/mol (11%), and passes the marks that were set beforehand.", "check_of_the_search": "Of 139 random reactions that were searched again, with 2.5 times the effort and other random starts, 0 of 263 species and 2 of 32 saddles came out over 4 kJ/mol lower. The largest fall in a barrier was 41 kJ/mol (13%). The reaction enthalpies moved by a mean of 0.1 kJ/mol (0.04%). That leaves out 1 whose repeat hadn't ended.", "products_less_reactants": {"enthalpy_at_298_K_kJ_per_mol": {"ωB97M-V": 63.6, "PBE0-D3(BJ)": 54.0, "r²SCAN-D4": 61.8, "ωB97M(2)": 63.8}, "agreement": "The 4 values agree on its sign. They span 10 kJ/mol, or 15% of ωB97M-V's.", "its_parts_kJ_per_mol": {"ωB97M-V electronic energy": 63.2, "spin–orbit shift": 0.0, "PBE0-D3(BJ) zero-point energy": 5.3, "heating to 298 K": -4.8}, "PBE0-D3(BJ)_entropy_at_298_K_J_per_mol_K": 65, "ωB97M-V_Gibbs_energy_at_1_bar_kJ_per_mol": {"298 K": 44, "500 K": 30, "700 K": 15}, "D3(BJ)_dispersion's_part_of_PBE0's_value_kJ_per_mol": 15.3}, "barrier": {"path": "One step, in the reactant's spin, in which one molecule of the co-reactant binds to the centre, and passes a hydrogen to the leaving ligand's donor atom. No other mechanism was searched, and one may be faster. Any complex of the two reactants isn't calculated here. Where a Lewis acid meets a base such as NH3 or H2O, the barrier from their complex can be higher by 100 kJ/mol or more.", "search": "It's the lowest found in 96 tries with the learned potential OrbMol-v2, refined in PBE0-D3(BJ). Only the potential's own saddle, which lies close by, was followed downhill to both sides.", "check_against_measurements": "This kind of step is unchecked, as the check had no such case. A check on 9 measured activation energies (of β-hydride elimination from alkyls of B, Al and Ga, and of the decay of SiH4, Si2H6 and GeH4) missed its marks, as only 5 gave a saddle in PBE0. With ωB97M-V added for such saddles, 9 of the same cases give one, and ωB97M-V is off by a mean of 10 kJ/mol (6.3%), and most on Si2H6, whose saddle lies under its products. Its changes between like molecules are 83% off, and too few are clear for a verdict.", "from_the_separate_reactants_to_the_saddle_without_tunnelling": {"enthalpy_at_298_K_kJ_per_mol": {"ωB97M-V": 79.7, "PBE0-D3(BJ)": 75.1, "r²SCAN-D4": 73.2, "ωB97M(2)": 83.4}, "agreement": "The 4 values agree on its sign. They span 10 kJ/mol, or 13% of ωB97M-V's.", "its_parts_kJ_per_mol": {"ωB97M-V electronic energy": 85.4, "spin–orbit shift": 0.0, "PBE0-D3(BJ) zero-point energy": -0.2, "heating to 298 K": -5.5}, "PBE0-D3(BJ)_entropy_at_298_K_J_per_mol_K": -150, "ωB97M-V_Gibbs_energy_at_1_bar_kJ_per_mol": {"298 K": 124, "500 K": 155, "700 K": 186}, "D3(BJ)_dispersion's_part_of_PBE0's_value_kJ_per_mol": -11.8}, "saddle_in_PBE0-D3(BJ)": {"imaginary_wavenumber_cm⁻¹": 637, "breaking": [{"bond": "O–H", "length_Å": 1.18, "order": 0.44}, {"bond": "Ga–O", "length_Å": 2.265, "order": 0.22}], "forming": [{"bond": "O–H", "length_Å": 1.23, "order": 0.39}, {"bond": "Ga–O", "length_Å": 1.973, "order": 0.44}], "moving_hydrogen's_intrinsic_charge_e": 0.38, "centre's_intrinsic_charge_e": 1.21, "atoms_Å": "Ga 0.000 0.000 0.000; C -2.060 3.640 0.477; C -1.654 2.223 0.726; O -0.832 1.748 -0.112; C -2.188 1.530 1.815; C -1.913 0.197 2.114; C -2.583 -0.454 3.281; O -1.120 -0.555 1.464; H -2.523 3.708 -0.510; H -1.165 4.265 0.454; H -2.752 4.015 1.228; H -2.881 2.056 2.454; H -3.142 -1.324 2.930; H -1.819 -0.821 3.970; H -3.253 0.222 3.807; C 2.555 -3.339 -0.011; C 2.062 -1.967 0.313; O 0.886 -1.706 -0.111; C 2.869 -1.086 1.014; C 2.526 0.237 1.302; C 3.524 1.124 1.964; O 1.411 0.779 1.024; H 1.824 -4.077 0.324; H 3.523 -3.548 0.440; H 2.638 -3.433 -1.096; H 3.854 -1.421 1.301; H 4.259 0.561 2.535; H 4.039 1.662 1.163; H 3.017 1.850 2.599; C -0.253 2.075 -3.429; C 0.948 1.691 -2.621; O 0.870 0.525 -2.025; C 2.027 2.516 -2.558; C 3.276 2.282 -1.866; C 4.291 3.400 -1.998; O 3.552 1.288 -1.213; H -0.442 1.317 -4.194; H -1.131 2.109 -2.781; H -0.125 3.041 -3.915; H 1.949 3.446 -3.108; H 5.211 3.125 -1.486; H 3.894 4.323 -1.568; H 4.505 3.604 -3.050; O -1.100 -0.598 -1.525; H -0.202 -0.077 -2.086; H -1.011 -1.549 -1.616"}}, "rates": {"method": "Transition-state theory for this one path, with no tunnelling or recrossing, for a free precursor molecule in 100 Pa of the co-reactant. It's capped where the step or its reverse would outrun the collisions of hard spheres 5 Å across. Where the two bind by over about 90 kJ/mol, most of the precursor can be held as their complex, and reacts more slowly than this. It's the forward rate alone, in the high-pressure limit, so a small molecule at a reactor's pressure can be far slower, and a surface far faster. The rates aren't checked against measurements, and an error of 10 kJ/mol changes one 8-fold at 300 °C. The methods share their entropies, whose error can be tenfold too, and isn't in the spread.", "200 °C": {"log10_of_the_rate_per_s": {"ωB97M-V": -6.7, "PBE0-D3(BJ)": -6.2, "r²SCAN-D4": -6.0, "ωB97M(2)": -7.1}, "spread_across_methods_in_powers_of_ten": 1.1, "in_ωB97M-V": {"set_by": "the saddle", "ΔH_kJ_per_mol": 79, "log10_of_the_prefactor_of_exp(−ΔH/RT)_per_s": 2.1}}, "300 °C": {"log10_of_the_rate_per_s": {"ωB97M-V": -5.1, "PBE0-D3(BJ)": -4.7, "r²SCAN-D4": -4.5, "ωB97M(2)": -5.5}, "spread_across_methods_in_powers_of_ten": 0.9, "in_ωB97M-V": {"set_by": "the saddle", "ΔH_kJ_per_mol": 80, "log10_of_the_prefactor_of_exp(−ΔH/RT)_per_s": 2.2}}, "400 °C": {"log10_of_the_rate_per_s": {"ωB97M-V": -4.0, "PBE0-D3(BJ)": -3.6, "r²SCAN-D4": -3.5, "ωB97M(2)": -4.3}, "spread_across_methods_in_powers_of_ten": 0.8, "in_ωB97M-V": {"set_by": "the saddle", "ΔH_kJ_per_mol": 81, "log10_of_the_prefactor_of_exp(−ΔH/RT)_per_s": 2.3}}}, "species": [{"species": "Ga(acac)3", "name": "tris(acetylacetonato)gallium", "formula": "C15H21GaO6", "spin": "singlet", "starts_relaxed": {"by the learned potential": 32, "by DFT, until clearly higher": 2}, "in_PBE0-D3(BJ)": {"bonds_to_the_centre": [{"ligand": "acac", "count": 3, "binds": "by 2 of its 2 possible donor atoms", "distances_Å": {"Ga–O": [1.957, 1.96]}, "sum_of_those_bonds'_orders": 0.88, "ligand's_intrinsic_charge_e": -0.39}], "angles_degrees": {"O–Ga–O": [89, 91, 179, 180]}, "centre's_charge_e": {"intrinsic": 1.18, "Bader": 2.09}, "dipole_moment_D": 0.14, "highest_filled_level_eV": -6.49, "orbital_gap_eV": 5.33, "zero_point_energy_kJ_per_mol": 891.7, "entropy_at_298_K_J_per_mol_K": 712, "strongest_harmonic_infrared_bands_[cm⁻¹,km/mol]": [[1447, 291], [1506, 259], [1530, 294], [1584, 1462], [1657, 1841]], "atoms_Å": "Ga 0.000 0.000 0.000; C -2.303 3.296 1.347; C -1.911 1.869 1.114; O -0.823 1.707 0.491; C -2.738 0.846 1.583; C -2.469 -0.516 1.427; C -3.432 -1.523 1.976; O -1.456 -1.002 0.847; H -2.362 3.810 0.386; H -1.519 3.787 1.926; H -3.253 3.388 1.869; H -3.643 1.126 2.101; H -3.791 -2.151 1.158; H -2.904 -2.177 2.674; H -4.279 -1.061 2.479; C 2.097 -3.662 -0.448; C 1.646 -2.379 0.180; O 0.821 -1.707 -0.503; C 2.145 -2.017 1.433; C 1.799 -0.844 2.109; C 2.407 -0.561 3.448; O 0.995 0.036 1.687; H 1.224 -4.293 -0.625; H 2.816 -4.199 0.167; H 2.539 -3.445 -1.423; H 2.847 -2.685 1.910; H 3.080 -1.350 3.777; H 2.951 0.384 3.396; H 1.609 -0.432 4.182; C -1.582 0.187 -3.932; C -0.620 0.396 -2.803; O -1.006 -0.042 -1.681; C 0.595 1.039 -3.046; C 1.557 1.300 -2.068; C 2.819 2.013 -2.448; O 1.466 0.985 -0.846; H -1.767 -0.883 -4.043; H -2.536 0.653 -3.678; H -1.216 0.593 -4.873; H 0.801 1.364 -4.055; H 3.674 1.388 -2.185; H 2.898 2.929 -1.859; H 2.857 2.257 -3.508"}}, {"species": "H2O", "name": "water", "formula": "H2O", "smiles": "O", "spin": "singlet"}, {"species": "Ga(OH)(acac)2", "name": "bis(acetylacetonato)(hydroxo)gallium", "formula": "C10H15GaO5", "spin": "singlet", "starts_relaxed": {"by the learned potential": 32, "by DFT, until clearly higher": 2}, "in_PBE0-D3(BJ)": {"bonds_to_the_centre": [{"ligand": "OH", "count": 1, "distances_Å": {"Ga–O": 1.792}, "bond_order": 0.79, "relaxed_force_constant_N_per_m": 348, "ligand's_intrinsic_charge_e": -0.48}, {"ligand": "acac", "count": 1, "binds": "by 2 of its 2 possible donor atoms", "distances_Å": {"Ga–O": [1.907, 1.973]}, "sum_of_those_bonds'_orders": 0.92, "ligand's_intrinsic_charge_e": -0.36}, {"ligand": "acac", "count": 1, "binds": "by 2 of its 2 possible donor atoms", "distances_Å": {"Ga–O": [1.906, 2.01]}, "sum_of_those_bonds'_orders": 0.9, "ligand's_intrinsic_charge_e": -0.38}], "angles_degrees": {"O–Ga–O": [86, 90, 91, 93, 94, 112, 122, 125, 173]}, "centre's_charge_e": {"intrinsic": 1.22, "Bader": 2.03}, "dipole_moment_D": 4.02, "highest_filled_level_eV": -6.87, "orbital_gap_eV": 5.44, "zero_point_energy_kJ_per_mol": 630.8, "entropy_at_298_K_J_per_mol_K": 598, "strongest_harmonic_infrared_bands_[cm⁻¹,km/mol]": [[1454, 246], [1474, 164], [1517, 198], [1585, 1125], [1658, 1031]], "atoms_Å": "Ga 0.000 0.000 0.000; O 1.169 -0.493 1.265; H 1.662 -1.263 0.981; C -3.977 -1.294 0.300; C -2.793 -0.408 0.520; O -1.747 -0.754 -0.128; C -2.891 0.687 1.364; C -1.839 1.588 1.595; C -2.055 2.760 2.501; O -0.694 1.495 1.085; H -4.209 -1.321 -0.767; H -3.720 -2.312 0.598; H -4.852 -0.961 0.855; H -3.835 0.866 1.856; H -1.824 3.677 1.957; H -3.071 2.809 2.887; H -1.351 2.694 3.332; C 1.196 -2.576 -3.229; C 0.870 -1.313 -2.495; O 0.554 -1.445 -1.283; C 0.935 -0.084 -3.168; C 0.674 1.138 -2.565; C 0.798 2.402 -3.353; O 0.325 1.306 -1.349; H 1.479 -2.397 -4.265; H 0.328 -3.237 -3.197; H 2.009 -3.089 -2.712; H 1.221 -0.086 -4.210; H -0.158 2.928 -3.337; H 1.528 3.053 -2.867; H 1.099 2.222 -4.383"}}, {"species": "Hacac", "name": "acetylacetone (enol)", "formula": "C5H8O2", "smiles": "CC(=O)/C=C(/C)O", "spin": "singlet"}], "run_times": ["search over shapes, conformers and spins, with the learned potential OrbMol-v2, 4 runs (3 to 43 atoms): 13 to 576 s each on 4 vCPUs (AMD EPYC).", "PBE0-D3(BJ) relaxations and vibrations, in the DFT code (43 atoms): 545 s on 32 vCPUs (AMD EPYC).", "single points in four functionals, with PBE0's charges and bond orders, in the DFT code, 2 runs (43 to 46 atoms): 218 to 1,011 s each on 32 vCPUs (AMD EPYC, Intel Xeon).", "PBE0-D3(BJ) relaxations and vibrations, in the DFT code, 2 runs (3 to 15 atoms): 7 to 47 s each on 4 vCPUs (AMD EPYC).", "single points in four functionals, with PBE0's charges and bond orders, in the DFT code, 2 runs (3 to 15 atoms): 13 to 66 s each on 4 vCPUs (AMD EPYC).", "PBE0-D3(BJ) relaxations and vibrations, in the DFT code (31 atoms): 521 s on 16 vCPUs (AMD EPYC).", "single points in four functionals, with PBE0's charges and bond orders, in the DFT code (31 atoms): 193 s on 16 vCPUs (AMD EPYC).", "search for the saddle point, with the learned potential OrbMol-v2, 2 runs (46 atoms): 2,830 to 3,449 s each on 4 vCPUs (AMD EPYC).", "PBE0-D3(BJ) saddle search and vibrations, in the DFT code (46 atoms): 559 s on 32 vCPUs (Intel Xeon)."]}